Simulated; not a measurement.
{"formula": "Sc5HfP6", "space_group": "C2/m", "property": "plasma frequency and Fermi velocity", "method": {"name": "r²SCAN", "program": "The DFT code and BoltzTraP2 26.3.1", "known_error": "In our tests on 28 metals, its plasma frequencies missed the measured ones by 13% in the median and were mostly too high, most of all in the magnets Fe and FeSn, at 1.7 and 2.6 times the measured."}, "notes": ["BoltzTraP2 interpolated the bands from 744 irreducible k-points. The sums over the Fermi surface are at 300 K, without spin–orbit coupling. The plasma frequency is Drude's, unscreened. All electrons are taken to have one mean free path λ, which isn't calculated. Correlations that make electrons heavier are left out."], "structure": {"cell": {"a": 6.487, "b": 11.233, "c": 6.488, "beta": 109.44}, "sites": [["Sc", "2a", 0, 0, 0], ["Sc", "4g", 0, 0.3326, 0], ["Sc", "4h", 0, 0.1665, 0.5], ["Hf", "2d", 0, 0.5, 0.5], ["P", "4i", 0.2522, 0, 0.7487], ["P", "8j", 0.2482, 0.3346, 0.7486]], "relaxed_in": "r²SCAN", "starting_structure": "a calculated one from the Alexandria database"}, "values": {"plasma_frequency_eV": 3.7, "rms_fermi_velocity_1e5_m_per_s": 7.61, "resistivity_times_mean_free_path_1e-16_ohm_m2": 27.7, "lowest_plasma_frequency_eV": 3.62, "highest_plasma_frequency_eV": 3.79, "resistivity_times_mean_free_path_along_best_axis_1e-16_ohm_m2": 26.2, "resistivity_times_mean_free_path_along_worst_axis_1e-16_ohm_m2": 28.6}, "ground_state": {"method": "r²SCAN", "program": "dft", "energy_above_hull_meV_per_atom": 0, "magnetic_order": "none"}, "notes_on_the_results": {"notes": ["The plasma frequency is 3.79 eV at 7° from the normal to the bc plane, 3.68 at 7° from c and 3.62 along b, with a root mean square of 3.70. On their own k-mesh, these sums have 0.17 states per eV and atom at the Fermi level.", "The resistivity times λ is 26.2 × 10⁻¹⁶ Ω m² normal to the bc plane, 28.3 along c and 28.6 along b, with a harmonic mean of 27.7."]}, "run_times": {"this_property": ["r²SCAN single point with band energies, 5 runs (12 atoms, 6×6×6 k-mesh): from 14 s (bands at 100 k-points) to 24 s (bands at 744 k-points) on 16 vCPUs (AMD EPYC), summing to 85 s.", "BoltzTraP2, band interpolation and Boltzmann transport, 3 runs (12 atoms, 6 bands): from 6 s (100 irreducible k-points) to 6 s (744 irreducible k-points) on 4 vCPUs (AMD EPYC), summing to 18 s.", "Together these used 24 vCPU-minutes."]}}